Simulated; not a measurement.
{"formula": "CsBaVS4", "space_group": "Pnma", "property": "electronic permittivity and Born charges", "method": {"name": "HSE06 perturbation theory, with the ions held, on the structure from r²SCAN+rVV10", "program": "dft", "known_error": "In our tests of HSE06 on 19 crystals without moments, the electronic permittivity was typically 2% from the measured one, and at worst 35% too low."}, "notes": ["The indices and the reflectance, at normal incidence, hold well below the gap and above the vibrations, and the polarisability is by Clausius and Mossotti's relation. A single permittivity is a mean over directions, and the single index and the reflectance follow from the mean electronic permittivity. The principal indices are listed lowest first, and the birefringence is their spread.", "Tensors have x along a and y in the plane of a and b, and a Born tensor is that of the atom at its site's listed position, with a row for each direction of the field. An element's sites are numbered in the structure's order.", "The structure's stability wasn't tested in HSE06.", "The remaining notes are on the crystal's structure and ground state.", "The gap in r²SCAN+rVV10 is typically 20 to 30% too narrow, by our tests."], "structure": {"cell": {"a": 11.838, "b": 6.819, "c": 10.017}, "sites": [["Cs", "4c", 0.0657, 0.25, 0.1313], ["Ba", "4c", 0.1524, 0.25, 0.5941], ["V", "4c", 0.3289, 0.25, 0.8802], ["S", "4c", 0.4203, 0.25, 0.0647], ["S", "4c", 0.4395, 0.25, 0.7103], ["S", "8d", 0.2226, -0.0021, 0.8662]], "relaxed_in": "r²SCAN+rVV10", "starting_structure": "a calculated one from the Materials Project"}, "values": {"electronic_permittivity": 4.46, "refractive_index": 2.11, "principal_refractive_indices": [2.079, 2.098, 2.158], "birefringence": 0.079, "reflectance_below_the_gap": 0.128, "electronic_polarisability_Å3_per_formula_unit": 25.8, "electronic_permittivity_tensor": [[4.4, 0, 0], [0, 4.66, 0], [0, 0, 4.32]], "born_charges_e": [{"site": "Cs", "mean": 1.48, "tensor": [[1.45, 0, -0.22], [0, 1.41, 0], [-0.12, 0, 1.59]]}, {"site": "Ba", "mean": 2.48, "tensor": [[2.52, 0, 0.6], [0, 2.49, 0], [0.29, 0, 2.43]]}, {"site": "V", "mean": 2.4, "tensor": [[2.3, 0, -0.05], [0, 2.65, 0], [0.13, 0, 2.26]]}, {"site": "S1", "mean": -1.55, "tensor": [[-1.5, 0, -0.67], [0, -1.0, 0], [-1.0, 0, -2.17]]}, {"site": "S2", "mean": -1.55, "tensor": [[-1.94, 0, 0.78], [0, -0.7, 0], [0.75, 0, -2.0]]}, {"site": "S3", "mean": -1.63, "tensor": [[-1.42, -0.8, -0.22], [-0.97, -2.43, 0.18], [-0.29, 0.13, -1.06]]}]}, "ground_state": {"method": "r²SCAN+rVV10", "program": "dft", "energy_above_hull_meV_per_atom": 0, "magnetic_order": "none"}, "run_times": {"this_property": ["HSE06 single point (28 atoms, 8 k-points): 28 s on 16 vCPUs (AMD EPYC).", "HSE06 DFPT permittivity and Born charges with their ground state (28 atoms, 8 k-points, further k-points of its own for the field's response): 3.0 min on 32 vCPUs (AMD EPYC).", "Together these used 1.7 vCPU-hours."]}}